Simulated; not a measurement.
{"formula": "TaHI6", "space_group": "P-1", "property": "relaxed structure and formation energy", "method": {"name": "r²SCAN+rVV10", "program": "dft", "known_error": "On molecular and organic crystals with hydrogen in our tests, none with a Hubbard U, it put 14 formation energies 0.1 eV per atom below their measured enthalpies, and made volumes 5% too small, on average. Its competing phases and elements may have used any of our builds. Put on one zero, their energies agreed within 0.13 meV per atom in nine of ten, but about one magnetic run in fifty ended in another state."}, "notes": ["A learned potential took the relaxation's first steps, and DFT finished it. No distortion of lower symmetry was looked for, except any that an order of spins or orbitals brings, so the crystal may be unstable against one.", "The values with spin–orbit coupling rest on a further run, with no atom moved. All the others leave it out.", "The hull is built from a list of measured and predicted phases of these elements, in the same method. Most of those were relaxed by a learned potential and then loosely by DFT, which in a few left the potential's cell as it was.", "In our tests the cohesive energies of 22 transition metals missed by 0.4 eV per atom on average, and a compound carries its elements' errors in proportion.", "A label such as I1 counts that element's sites, in the structure's order.", "The formation energy is relative to bcc Ta, H₂ molecules and solid I₂.", "Our list of phases has no other structure of this formula, so none was compared.", "With spin–orbit coupling a gap in r²SCAN+rVV10 is usually too narrow, so it needn't be nearer the real one than the gap without."], "caution": "Some of these results are doubtful; see the notes after them.", "values": {"formation_energy_eV_per_atom": -0.37, "energy_above_hull_meV_per_atom": 26, "cohesive_energy_eV_per_atom": 2.79, "band_gap_eV": 1.02, "gap_is_direct": false, "least_direct_gap_eV": 1.09, "density_g_per_cm3": 5.57, "volume_Å3_per_atom": 35.14, "magnetic_order": "none", "formation_energy_with_spin_orbit_eV_per_atom": -0.361, "band_gap_with_spin_orbit_eV": 0.69, "least_direct_gap_with_spin_orbit_eV": 0.73, "dimensions_of_bonding": 1, "is_polar": false, "nearest_neighbours_Å": {"H–I": 1.91, "Ta–I": 2.71}, "neighbours": {"Ta": "6 I (4 at 2.71 and 2 at 2.84 Å) [TaI₆ octahedron]", "H": "2 I at 1.91 Å (180° apart)", "I1": "1 Ta at 2.71 Å", "I2": "1 Ta at 2.71 Å", "I3": "1 H at 1.91 Å and 1 Ta at 2.84 Å"}, "lowest_mixture_of_other_formulas": [{"formula": "TaI5", "space_group": "Pnma", "share_of_atoms": 0.75, "formation_energy_eV_per_atom": -0.528, "structure_is_from": "the Materials Project"}, {"formula": "H2", "space_group": "I4/mmm", "share_of_atoms": 0.125, "formation_energy_eV_per_atom": -0.004, "structure_is_from": "the Materials Project"}, {"formula": "I2", "share_of_atoms": 0.125}], "energy_above_that_mixture_meV_per_atom": 26}, "structure": {"cell": {"a": 7.055, "b": 7.032, "c": 7.595, "alpha": 91.01, "beta": 116.01, "gamma": 119.55}, "sites": [["Ta", "1a", 0, 0, 0], ["H", "1d", 0.5, 0, 0], ["I", "2i", 0.1473, 0.2361, 0.7572], ["I", "2i", 0.1643, 0.3932, 0.2512], ["I", "2i", 0.488, 0.0768, 0.2352]], "relaxed_in": "r²SCAN+rVV10", "before_relaxation": {"source": "a calculated one from the Alexandria database", "space_group": "P-1", "cell": {"a": 7.317, "b": 7.525, "c": 8.004, "alpha": 92.71, "beta": 114.7, "gamma": 118.68}, "sites": [["Ta", "1a", 0, 0, 0], ["H", "1d", 0.5, 0, 0], ["I", "2i", 0.1345, 0.2174, 0.7669], ["I", "2i", 0.157, 0.3689, 0.245], ["I", "2i", 0.4694, 0.0719, 0.216]]}}, "notes_on_the_results": {"notes": ["The strongest bonds, judged by their lengths, form chains, and the shortest contact between those is I–I at 4.01 Å.", "No moments survive from a start with parallel spins.", "The band gap is indirect, from Γ to the zone-boundary point k = (0, 0.5, −0.5). The least direct gap lies at Γ. Here k is in the reciprocal axes of the conventional cell.", "At its size, the gap in r²SCAN+rVV10 is typically 20 to 40% too narrow, by our tests, and can be under half the real one."]}, "run_times": {"relaxation_and_ground_state": ["The learned potential PET-MAD, first guess at the structure, which DFT may not use (8 atoms): 13 s on 4 vCPUs (AMD EPYC).", "r²SCAN+rVV10 single point (8 atoms, 48 k-points, spin-polarised): 9 s on 16 vCPUs (Intel Xeon).", "r²SCAN+rVV10 single point (8 atoms, 3×3×3 k-mesh): 15 s on 4 vCPUs (Intel Xeon).", "r²SCAN+rVV10 relaxation, 2 runs (8 atoms): 14 s (48 k-points, 8 steps) and 36 s (168 k-points, 5 steps) on 16 vCPUs (Intel Xeon).", "r²SCAN+rVV10 single point with band energies (8 atoms, 48 k-points, bands at 155 k-points): 13 s on 16 vCPUs (Intel Xeon).", "r²SCAN+rVV10 single point with band energies (8 atoms, 48 k-points, bands at 14 k-points): 24 s on 4 vCPUs (Intel Xeon).", "r²SCAN+rVV10+SOC single point with band energies, 2 runs (8 atoms, 3×3×3 k-mesh): 10 s (with a search for the band edges over many further k-points) and 15 s (bands at 13 k-points) on 16 vCPUs (Intel Xeon).", "Together these used 29 vCPU-minutes."]}}